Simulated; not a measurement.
{"formula": "Bi2Ge3S6", "space_group": "R3m", "property": "Seebeck coefficient against doping and temperature", "of": {"carriers": "electrons"}, "method": {"name": "Boltzmann equation at a constant relaxation time, on r²SCAN's bands with spin–orbit coupling and without rVV10", "program": "The DFT code and BoltzTraP2 26.3.1", "known_error": "In our tests on six undoped semimetals at 300 K, it had the wrong sign in four, and missed the measured coefficients by 9 to 177 μV/K. In later tests with the DFT code on ScAs and WSi₂, whose bands overlap by over 1 eV, it had the right signs, and missed their small coefficients by up to 7 μV/K. Our only test on a doped crystal whose bands overlap by over 0.1 eV in r²SCAN was Cu₃SbSe₄, which is really a semiconductor, and there it missed measured coefficients by up to 340 μV/K. Our checks add no k-points between the lines that a note describes, so a value can occasionally be off by several times what they show, above all where many bands cross near an edge, as in a supercell."}, "notes": ["Each mass is that of one parabolic band with as many electrons and the same conductivity or Seebeck coefficient. Those are of the electrons alone, and count the undoped crystal's own among them.", "The values without an axis are for grains of all orientations side by side.", "While one sign of carrier conducts, the coefficient depends on how the relaxation time changes with energy, and not on its length. The second set of values has scattering in proportion to the density of states, which in doped crystals missed measurements by more, nearly always falling short, and sometimes had the wrong sign. Among undoped semimetals it had the measured sign in CoSi, NbP, NbAs, TaAs and ScAs, but on r²SCAN's bands not in Fe₂VAl.", "Doping only moves the Fermi level in the static crystal's bands, which is crude at 10²¹ per cm³. Phonon drag and polarons are left out, and whether the crystal can be so doped or so heated isn't calculated."], "caution": "Some of these results are doubtful; see the notes after them.", "structure": {"cell": {"a": 3.808, "c": 60.313}, "sites": [["Bi", "3a", 0, 0, 0], ["Bi", "3a", 0, 0, 0.2684], ["Ge", "3a", 0, 0, 0.4532], ["Ge", "3a", 0, 0, 0.5383], ["Ge", "3a", 0, 0, 0.7295], ["S", "3a", 0, 0, 0.0829], ["S", "3a", 0, 0, 0.1856], ["S", "3a", 0, 0, 0.3602], ["S", "3a", 0, 0, 0.6346], ["S", "3a", 0, 0, 0.806], ["S", "3a", 0, 0, 0.9087]], "relaxed_in": "r²SCAN+rVV10", "starting_structure": "a calculated one from the Alexandria database"}, "values": {"net_doping_per_cm3": [1e+18, 1e+19, 1e+20, 1e+21], "seebeck_coefficient_microvolt_per_K": {"300 K": [-14, -14, -12, 5], "600 K": [-21, -21, -19, -4], "900 K": [-22, -22, -21, -13]}, "seebeck_coefficient_with_scattering_by_density_of_states_microvolt_per_K": {"300 K": [-7, -7, -5, 0], "600 K": [-3, -3, -3, 3], "900 K": [4, 4, 4, 7]}, "seebeck_coefficient_by_axis_microvolt_per_K": {"a": {"300 K": [-16, -16, -14, 4], "600 K": [-25, -25, -23, -6], "900 K": [-28, -28, -27, -16]}, "c": {"300 K": [14, 14, 15, 22], "600 K": [26, 26, 27, 29], "900 K": [40, 40, 39, 33]}}, "conductivity_over_relaxation_time_1e18_per_ohm_m_s": {"300 K": [37, 37, 37, 39], "600 K": [35, 35, 35, 38], "900 K": [34, 34, 34, 37]}, "conductivity_over_relaxation_time_by_axis_1e18_per_ohm_m_s": {"a": {"300 K": [51, 51, 52, 55], "600 K": [48, 48, 49, 53], "900 K": [46, 46, 47, 52]}, "c": {"300 K": [8.5, 8.4, 8.3, 6.5], "600 K": [8.4, 8.4, 8.2, 6.6], "900 K": [8.6, 8.6, 8.4, 7.0]}}, "undoped_seebeck_coefficient_microvolt_per_K": {"300 K": -14, "600 K": -21, "900 K": -22}, "undoped_seebeck_coefficient_with_scattering_by_density_of_states_microvolt_per_K": {"300 K": -7, "600 K": -3, "900 K": 4}, "undoped_seebeck_coefficient_by_axis_microvolt_per_K": {"a": {"300 K": -16, "600 K": -25, "900 K": -28}, "c": {"300 K": 14, "600 K": 26, "900 K": 40}}, "undoped_conductivity_over_relaxation_time_1e18_per_ohm_m_s": {"300 K": 37, "600 K": 35, "900 K": 34}, "undoped_conductivity_over_relaxation_time_by_axis_1e18_per_ohm_m_s": {"a": {"300 K": 51, "600 K": 48, "900 K": 46}, "c": {"300 K": 8.5, "600 K": 8.4, "900 K": 8.6}}, "undoped_carriers_of_each_sign_per_cm3": {"300 K": 6.3e+20, "600 K": 6.6e+20, "900 K": 7.1e+20}, "fermi_level_above_the_conduction_band_bottom_eV": {"300 K": [0.18, 0.18, 0.19, 0.29], "600 K": [0.17, 0.17, 0.18, 0.29], "900 K": [0.17, 0.17, 0.18, 0.28]}, "conductivity_mass_in_electron_masses": {"300 K": [0.96, 0.97, 0.99, 1.2], "600 K": [1.0, 1.0, 1.1, 1.3], "900 K": [1.2, 1.2, 1.2, 1.4]}, "seebeck_mass_in_electron_masses": {"300 K": [0.94, 0.94, 0.91, 0.72], "600 K": [0.95, 0.95, 0.93, 0.82], "900 K": [0.94, 0.94, 0.93, 0.84]}, "highest_power_factor_over_relaxation_time_1e10_W_per_m_K2_s": {"300 K": 0.7, "600 K": 1.5, "900 K": 1.7}, "doping_at_that_power_factor_per_cm3": {"300 K": 1e+17, "600 K": 1e+17, "900 K": 1e+17}, "seebeck_coefficient_at_that_power_factor_microvolt_per_K": {"300 K": -14, "600 K": -21, "900 K": -22}, "overlap_of_these_bands_eV": 0.4}, "ground_state": {"method": "r²SCAN+rVV10", "program": "dft", "energy_above_hull_meV_per_atom": 130, "magnetic_order": "none"}, "notes_on_the_results": {"notes": ["The undoped crystal's own electrons and holes change the coefficient by 10 μV/K or more up to 10²¹ per cm³ at 300 K, up to 10²¹ at 600 K and up to 10²¹ at 900 K, and the second set's often at heavier doping and lower temperature too. Those values, of which some even have their sign reversed, hang on the overlap, and on giving electrons and holes the same relaxation time. r²SCAN can close a real gap. HSE06 gives these bands no gap.", "The bands have an overlap of 0.40 eV, against an overlap of 0.49 eV without spin–orbit coupling. A narrow gap or an overlap can change much with the method, and these results with it.", "The sums count the calculated bands' states within 1.2 eV of the band edges, with BoltzTraP2's limit on the Fermi function's argument (fd._FD_XMAX) set to 60. For the second set, our script finds the mean squared velocity at each energy in bins of 0.005 meV, on up to eight randomly shifted k-meshes.", "BoltzTraP2 interpolated the bands from 2,690 k-points that symmetry leaves distinct, and misses further points near the edges by about 1 meV. The crystal's lattice planes lie up to 20.1 Å apart, so each k-point near a band edge was put on a line of 16 across the zone, at right angles to those planes. As a check, the sums were repeated with lines of half as many, and with a Fourier series that is smoother from one line to the next, and on a coarser mesh of the interpolated bands, each time with other random shifts. That changes the given tables of Seebeck coefficients and conductivities by 1% or less, with a coefficient's size taken as at least 86 μV/K and at most 500.", "If the real crystal has a gap, even HSE06 may leave it too narrow or closed, since the structure was relaxed without one, which can move the bonds that set it.", "The undoped values hang on the overlap, and the coefficient above all on the assumption that electrons and holes have the same relaxation time. At 900 K the two sets disagree even in its sign, so the bands alone don't settle it.", "The highest power factor is sought among the dopings of 10¹⁷ to 10²¹ per cm³ that give the coefficient the carriers' own sign, and leave the Fermi level within 0.5 eV of the overlap. At 300, 600 and 900 K it is still rising at one of those limits. At 300, 600 and 900 K its coefficient is under 100 μV/K in size, so the carriers' own conduction of heat would leave a poor thermoelectric.", "The remaining notes are on the crystal's structure and ground state.", "Another structure of this formula, one built by analogy with a form of Pb₃Bi₂S₆, in space group C2/m, lies 41 meV per atom below the crystal.", "Spin–orbit coupling takes the ground state's density of states at the Fermi level from 0.16 to 0.21 per eV per atom."]}, "run_times": {"this_property": ["r²SCAN single point (11 atoms, 49 k-points): 8 s on 4 vCPUs (AMD EPYC 7R32).", "r²SCAN single point (11 atoms, 338 k-points): 31 s on 4 vCPUs (Intel Xeon Platinum 8488C).", "r²SCAN single point with band energies, 3 runs (11 atoms, 200 k-points): from 16 s (bands at 30 k-points) to 1.7 min (bands at 306 k-points) on 4 vCPUs (Intel Xeon), summing to 2.9 min.", "r²SCAN single point with band energies (11 atoms, 200 k-points, bands at 11 k-points): 3 s on one H100 GPU.", "r²SCAN+SOC single point with band energies, 4 runs (11 atoms, 256 k-points): from 21 s (bands at 24 k-points) to 2.9 min (bands at 255 k-points) on 16 vCPUs, summing to 6.0 min.", "r²SCAN+SOC single point with band energies, 10 runs (11 atoms, 256 k-points): from 1.8 min (bands at 226 k-points) to 7.7 min (bands at 225 k-points) on 16 vCPUs (Intel Xeon), summing to 33 min.", "BoltzTraP2, band interpolation and Boltzmann transport, 4 runs (11 atoms, 14 bands): from 54 s (1,354 irreducible k-points) to 2.3 min (2,690 irreducible k-points) on 4 vCPUs (AMD EPYC), summing to 7.3 min.", "Together these used 11 vCPU-hours and 3 s of an H100."]}}